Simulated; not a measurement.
{"formula": "La3NiAlS7", "space_group": "P6_3", "property": "barrier to an ion's migration", "of": {"ion": "Ni", "charge": 2, "mechanism": "vacancy", "path": "the easiest"}, "method": {"name": "HSE06 in a supercell, on paths from nudged elastic bands in the learned potential PET-OMat", "program": "The DFT code, with UPET 0.3.1 and ASE 3.30 for the paths", "known_error": "In our tests on 21 barriers of charged defects in insulators, nearly all of them vacancies, HSE06 missed the measured one by 0.16 eV on average and was too low in 17, where r²SCAN missed by 0.13 eV; none of those tests was on a magnet."}, "notes": ["The barrier is the least energy, above the lowest form of one isolated vacancy, at which the hops that were found join into an endless path. The energy to make the vacancy, its binding to other defects, and zero-point motion are left out.", "The potential's own figures come from structures that the learned potential PET-OMat relaxed and DFT didn't. The potential was trained on PBE, and has no notion of charge.", "HSE06 samples the supercell's whole zone with one special k-point.", "Within one search, any second potential only recalculates the energies, with no atom moved, and its figures aren't given here.", "The search follows a limited number of forms and hops, and can miss a lower path.", "Fixed settings of the search for hops, unless a run says otherwise: BFGS relaxes the defect's forms to 0.015 eV/Å or for 150 steps, whichever comes first. Each hop is first relaxed halfway along, in up to 5 of the roomiest ways past the atoms in between. Only hops that may bear on a barrier, and a few more, get a band, by one of those ways. Another way gets one only if its middle lies below that band's top, so a lower way can be missed. A band starts with 5 to 9 images between its ends, and has springs of 1 eV/Å² and the improved tangent. FIRE moves it to 0.3 eV/Å or for 25 steps, and then, with its top image climbing and looser limits for the others, to 0.04 eV/Å or for 80 steps. A band that passes a resting place is split there. A top image that hasn't settled is then moved on its own, by BFGS. A hop is given up if its ends relax to other places, if over 0.12 eV/Å is left on its top image, or if an atom jumps over 2.2 Å between images. In a larger cell BFGS relaxes each form and saddle to 0.01 eV/Å or for 110 steps, with a saddle kept from moving along its unstable mode, or along its band if none is found. It counts as lost there if its fastest atom's distance to one of its 4 nearest neighbours changes by over 0.3 Å. Any band still running 120 minutes into the search is stopped, and so is any relaxation at 180 minutes.", "Fixed settings of the denser bands in PET-OMat: up to 12 hops that still have no saddle, and may decide the easiest path or the barrier that was asked for, get such bands from two starts, and keep the lower. Those have 7 to 35 images between their ends, whatever number the run has set, and springs of 5 eV/Å². FIRE moves them whole for up to 250 steps, and only then do their top images climb, by BFGS. They are given up 220 minutes into the search, and in this potential the search's other two limits on time are 180 minutes longer than usual.", "Fixed settings of DFT's correction of a hop: it takes up to 10 quasi-Newton steps, which start from the potential's force constants and move no atom over 0.2 Å. They end once the next is predicted to change the energy by under 0.02 eV, or 0.06 after the last that is allowed, and that change is added. A saddle whose first forces reach 0.15 eV/Å (rms) is also tested by a step off it, if any step is left. HSE06 takes its own such steps after the semilocal functional's, from that one's geometry and force constants wherever it has settled the cell.", "The remaining notes are on the crystal's structure and ground state.", "r²SCAN can choose the wrong magnetic order, or give one to a crystal that really has none."], "caution": "Some of these results are doubtful; see the notes after them.", "values": {"barrier_eV": 0.88, "path_crosses_the_crystal": "along c", "hops_calculated_in_DFT": [{"between": "two Ni sites", "length_Å": 3.06, "direction": "along c", "saddle_above_the_lowest_form_eV": 0.88}], "neighbours_of_the_moving_ion": {"at_the_limiting_saddle": "3 S at 2.21 Å", "nearest_other_atom_there": "La at 3.34 Å", "nearest_S_there_had_they_not_moved": "1.97 Å", "nearest_S_when_it_is_on_its_lattice_site": "6 at 2.46 to 2.53 Å"}, "by_the_learned_potential_alone": {"barrier_without_size_correction_eV": null, "energies_along_the_limiting_hop_without_size_correction_eV": [0.01, 0.28, 0.63, 0.58, 0.48, 0.19, 0.01], "limiting_hop_bows_by_Å": 0.0}}, "structure": {"cell": {"a": 10.134, "c": 6.13}, "sites": [["La", "6c", 0.1439, 0.3736, 0], ["Ni", "2a", 0, 0, 0.3053], ["Al", "2b", "1/3", "2/3", 0.4229], ["S", "2b", "1/3", "2/3", 0.7846], ["S", "6c", 0.0875, 0.2227, 0.5644], ["S", "6c", 0.0999, 0.579, 0.2793]], "relaxed_in": "r²SCAN", "starting_structure": "a calculated one from the Materials Project"}, "ground_state": {"method": "r²SCAN", "program": "dft", "energy_above_hull_meV_per_atom": 0, "magnetic_order": "antiferromagnetic"}, "notes_on_the_results": {"notes": ["The supercell has 48 atoms and repeats every 10.1 Å, with the crystal's lattice held. The vacancy is made by removing Ni²⁺, against a uniform background charge, so no polaron goes with it. The lattice is r²SCAN's, and HSE06's own could give another barrier. The potential has no notion of charge, so its own energies may be those of another charge.", "The barrier isn't corrected for the strain between the defect and its periodic copies, which is often worth 0.1 eV. The potential's correction, from a cell of 288 atoms (17.6 Å), wasn't applied, since its energies shift there against each other by up to 0.19 eV, which is more than strain would explain, so the cell's size may matter more than usual. With the larger cell's energies, the potential's own barrier would go from 0.63 to 0.44 eV. No elastic band was run there, and its forms and saddles were only relaxed again, so one of them may have turned into another.", "For comparison, r²SCAN by the DFT code puts the limiting saddle 0.82 eV above the same form of the vacancy, in the same supercell, where HSE06 has 0.88.", "The supercell's net moment is 2.0 μB with the vacancy at rest, and 2.0 at the saddle, where the moving Ni has 1.5. Each was started from one pattern of spins, and other states of the spins or orbitals, which weren't searched, could shift the barrier. Hops that differ only in the spins of their two sites count as one, so another of them may be lower.", "On the vacancy as r²SCAN had relaxed it, HSE06 found forces of 0.08 eV/Å (rms), and took 2 steps, which moved atoms by up to 0.04 Å. On the saddle as r²SCAN had relaxed it, HSE06 found forces of 0.10 eV/Å (rms), and took 1 step, which moved atoms by up to 0.04 Å.", "The potential's own barrier has no value, since the top of a hop that may decide the barrier changes from 0.63 to 0.44 eV between supercells of 48 and 288 atoms. Taken as they stand, its energies give 0.63 eV in this supercell. PET-OMat takes no spins as input, and learned mostly from parallel ones.", "The remaining notes are on the crystal's structure and ground state.", "Without a U, the gap in r²SCAN of a compound with moments on an open d shell can be several times too narrow."]}, "run_times": {"this_property": ["PBEsol+U single point (24 atoms, 12 k-points, spin-polarised): 20 s on 4 vCPUs (AMD EPYC).", "HSE06 single point, 7 runs (spin-polarised): from 33 s (24 atoms, 2×2×2 k-mesh) to 2.8 min (47 atoms, 1 k-point, charged cell) on 16 vCPUs (AMD EPYC), summing to 11 min.", "r²SCAN single point, 10 runs (spin-polarised): from 23 s (24 atoms, 2×2×2 k-mesh) to 55 s (47 atoms, 1 k-point, charged cell) on 4 vCPUs (AMD EPYC), summing to 6.7 min.", "The learned potential PET-OMat, relaxations and nudged elastic bands for a vacancy's hops, then single points of the smaller cell in MACE-MPA-0 (47 atoms, at least 1 path, minima and saddles relaxed again with 287 atoms): 2.0 min on 16 vCPUs (AMD EPYC).", "The learned potential PET-OMat, finite-difference Hessian to precondition DFT's steps, 2 runs (47 atoms): 34 s each on 4 vCPUs (AMD EPYC).", "Together these used 3.9 vCPU-hours."]}}